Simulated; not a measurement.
{"fragment": "RuH2(PF3)2", "formula": "RuP2H2F6", "face": "Ru(0001)", "about": "Part of a network of reactions for the thermal atomic layer deposition of Ru on itself. The slab was cut from the crystal at rev-vdW-DF2's lattice (a = 2.711, c = 4.276 Å), and is 6.4 Å thick, with its lowest 50% of atoms held. In rev-vdW-DF2's tests of this slab with Cl, CO and an adatom, a finer k-mesh than the energies' moved an energy of adsorption by up to 0.01 eV (0.5%), a wider cell (where the site was the same) by 0.01 eV (0.6%), and more held layers by 0.07 eV (3.3%), where the percentages are of those energies' mean size.", "method": "Plane-wave PAW DFT. rev-vdW-DF2 made the structures and vibrations, from starts that learned potentials proposed, and r²SCAN+rVV10, optB88-vdW and RPBE are single points on those structures. optB88-vdW is close kin to rev-vdW-DF2, so their agreement shows little, and RPBE has no dispersion, so it binds large fragments too weakly. A star marks what is adsorbed. Each fragment is alone in its cell on a clean face, where a film that grows is crowded and rough. Energies are electronic, with no zero-point energy unless they say so. The slab is Ru64, with its lowest 32 atoms held, in a cell of 1.02 nm² by 25 Å, with a dipole correction. Its k-mesh is 2×2 shifted for structures and 3×3 shifted for energies, which are extrapolated from a Gaussian smearing of 0.2 eV. Each energy had a search for lower electronic states. rev-vdW-DF2's also tested for a magnet, and the other methods have spin only where it found one. Free molecules and solids were relaxed in rev-vdW-DF2 too, in cells and meshes of their own, and each method has one cutoff for them and the slab. Atoms count as bonded within 1.22 times the sum of their covalent radii plus 0.1 Å, and hollows of different stacking aren't told apart. Wavenumbers are with the slab held still, so by the reduced mass the stretch of a bond to one of its atoms is too low, by up to about half where that atom is much the lighter.", "search": "The learned potential PET-MAD relaxed 112 starts, which were made by docking it at random sites. It then tried 96 changes to the lowest. Another learned potential relaxed 144 more starts. DFT relaxed 5 of the proposed structures.", "known_errors": ["Against 9 binding energies of H, O and small molecules on Ru, Rh and Ir, derived from measurements, the mean absolute error was 0.33 eV (29% of the mean size) in rev-vdW-DF2, 0.49 (43%) in r²SCAN+rVV10, 0.33 (29%) in optB88-vdW and 0.29 (25%) in RPBE. In rev-vdW-DF2, all of them were too strong. RPBE's error is mostly that of NH₃ and two alkanes, which it binds too weakly or not at all. In rev-vdW-DF2, 7 differences between them of over 0.2 eV (0.61 on average) were 25% off, and 100% had the right sign. So rev-vdW-DF2 missed our pass mark (0.2 eV and 25%, with differences under 50% off and 85% right in sign). Trends between faces are barely tested. No measured case had a halogen, a precursor or a large ligand, or was on Mo or a compound.", "In all 26 whole reactions that were checked against tabulated enthalpies (of metal halides, carbonyls and RuO₄), all four methods put the way from the gaseous precursor to the film too far uphill, by a mean 1.6 to 1.9 eV a molecule (47% to 57% of the mean size). Their spread doesn't show this error, and how it's shared among the steps is unknown.", "A random 75 early fragments were searched again, about three times as hard and from another seed. In rev-vdW-DF2 that found a state over 0.1 eV lower (3% of a mean formation energy) in 6 of them, by at most 0.8 eV. The larger ones among them had had about 50 to 65 starts on PET-MAD, where later ones have 112."], "first_starts_that_became_something_else_on_PET-MAD": {"RuH2(PF2)(PF3)* + F*": 16, "RuH2(PF2)F(PF3)*": 11, "RuH(PF2)(PF3)* + F* + H*": 8, "RuH(PF3)2* + H*": 6, "others": 12}, "formation_energy_eV": {"reaction": "Ru(solid) + 6 HF(g) + 2 PH3(g) → RuH2(PF3)2* + 5 H2(g)", "rev-vdW-DF2": -5.53, "r²SCAN+rVV10": -6.54, "optB88-vdW": -5.84, "RPBE": -3.38, "range": "3.16 eV, 59% of their mean size (1.01 eV without RPBE)", "signs": "agree"}, "in_rev-vdW-DF2": {"bonded": "Ru to 3 Ru; P to 1 Ru; H to 1 Ru (×2)", "bonds_to_the_slab_Å": {"Ru1–Ru(s)": [2.48, 2.67, 2.83], "P3–Ru(s)": [2.17], "H10–Ru(s)": [1.88], "H11–Ru(s)": [1.75]}, "own_bonds_Å": {"Ru1–F2": 2.34, "F2–P3": 1.66, "P3–F4": 1.58, "P3–F5": 1.58, "Ru1–P7": 2.19, "F6–P7": 1.59, "P7–F8": 1.58, "P7–F9": 1.58, "Ru1–H10": 1.67, "Ru1–H11": 1.85}, "bader_charge_e": -0.35, "bader_charges_e": {"Ru1": 0.3, "F2": -0.79, "P3": 2.22, "F4": -0.8, "F5": -0.8, "F6": -0.81, "P7": 2.34, "F8": -0.8, "F9": -0.79}, "work_function_eV": {"clean": 5.3, "with_it": 5.29}, "d_band_centre_of_the_bonded_atoms_when_clean_eV": -1.46, "largest_move_of_a_slab_atom_Å": 0.12, "wavenumbers_cm-1": "24 30 32 46 57 63 81 118 138 184 198 203 204 221 259 332 339 349 354 436 483 492 523 597 784 799 802 810 821 1005 1069 1418 1571", "poses_and_their_eV_above_it_on_the_structures_mesh": [["Ru to 3 Ru; P to 1 Ru; H to 1 Ru (×2)", 0.0], ["Ru to 3 Ru; H to 1 Ru (×2)", 0.07], ["Ru to 3 Ru; H to 1 Ru (×2)", 0.08], ["Ru to 3 Ru; H to 1 Ru (×2)", 0.2], ["Ru to 3 Ru; H to 1 Ru (×2)", 0.23]], "structure_Å": "Ru1 0.00 0.00 2.14; F2 0.05 -2.07 3.22; P3 0.41 -3.39 2.28; F4 1.74 -3.73 3.06; F5 -0.53 -4.37 3.09; F6 -2.55 1.95 3.01; P7 -1.77 0.59 3.28; F8 -3.02 -0.36 3.40; F9 -1.53 0.82 4.83; H10 0.28 1.63 1.91; H11 1.75 -0.44 1.74; Ru(s) -1.06 -0.77 0.03; Ru(s) 1.72 -0.77 0.03; Ru(s) 0.32 1.61 0.03; Ru(s) 0.33 -3.16 0.12"}, "notes_on_the_results": {"doubts": ["It has a ligand that touches its Ru only by another atom than the usual P, which is 3.42 Å away."]}, "run_times": ["a search for a fragment's poses with the learned potential PET-MAD (75 atoms): 726 s on 16 vCPUs (AMD EPYC).", "relaxations with a learned potential, and not DFT (75 atoms): 33 s on one shared H100.", "rev-vdW-DF2 relaxation of a slab, 6 runs (64 to 75 atoms): 29 to 400 s each on 16 vCPUs (AMD EPYC, Intel Xeon).", "rev-vdW-DF2 single point on a slab, with a search for lower electronic states, 4 runs (64 to 75 atoms): 18 to 504 s each on 16 vCPUs (AMD EPYC).", "r²SCAN+rVV10 single point on a slab, with a search for lower electronic states, 2 runs (64 to 75 atoms): 115 to 270 s each on 16 vCPUs (AMD EPYC).", "optB88-vdW single point on a slab, with a search for lower electronic states, 2 runs (64 to 75 atoms): 35 to 55 s each on 16 vCPUs (AMD EPYC, Intel Xeon).", "RPBE single point on a slab, with a search for lower electronic states, 2 runs (64 to 75 atoms): 31 to 64 s each on 16 vCPUs (AMD EPYC).", "rev-vdW-DF2 force constants of an adsorbate by finite differences in the DFT code, 2 runs (75 atoms): 649 to 727 s each on 16 vCPUs (AMD EPYC)."]}